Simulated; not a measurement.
{"formula": "Cu2ZnGeTeS3", "space_group": "Cm", "property": "piezoelectric response", "method": {"name": "r²SCAN, from the Berry phases and stresses of strained cells, the Born charges and the vibrations at Γ, at 0 K", "program": "dft", "known_error": "In our tests of r²SCAN on three crystals like wurtzite, d₃₃ was 2 to 20% from the measured one, and a soft crystal's coefficients, or those whose electrons' and atoms' parts largely cancel, can be much further off."}, "notes": ["The coefficients are the independent ones of one domain, in Voigt's notation, with x along a and y in the plane of a and b. e is for a held strain, and d for a free crystal.", "The values leave out spin–orbit coupling.", "The remaining notes are on the crystal's structure and ground state.", "r²SCAN puts Cu's and Ag's filled d levels too high, so such a compound's gap is typically 0.6 to 1.1 eV too narrow, and can close."], "caution": "Some of these results are doubtful; see the notes after them.", "values": {"largest_longitudinal_e_C_per_m2": 0.08, "largest_longitudinal_d_pC_per_N": 1.4, "largest_shear_d_pC_per_N": 2.5, "size_of_hydrostatic_d_pC_per_N": 0.4, "largest_longitudinal_g_mV_m_per_N": 12.8, "largest_thickness_coupling_k2_percent": 0.1, "largest_shear_thickness_coupling_k2_percent": 0.1, "largest_clamped_film_e31f_C_per_m2": 0.07, "largest_harvesting_figure_GPa": 0.1, "e_C_per_m2": {"e11": 0.04, "e12": -0.01, "e13": -0.04, "e15": 0.04, "e24": 0.04, "e26": 0.0, "e31": -0.02, "e32": 0.04, "e33": 0.08, "e35": 0.01}, "d_pC_per_N": {"d11": 0.6, "d12": 0.2, "d13": -0.8, "d15": 0.8, "d24": 0.9, "d26": 0.0, "d31": -0.7, "d32": -0.2, "d33": 1.3, "d35": 0.2}, "elastic_constants_GPa": {"C11": 132, "C12": 33.6, "C13": 59.5, "C22": 118, "C23": 60.4, "C33": 102, "C44": 45.7, "C55": 45.5, "C66": 20.5, "C15": -0.4, "C25": -0.6, "C35": 0.4, "C46": -0.9}}, "structure": {"cell": {"a": 7.785, "b": 7.657, "c": 6.694, "beta": 124.89}, "sites": [["Cu", "4b", 0, 0.2198, 0], ["Zn", "2a", 0.4911, 0, 0.457], ["Ge", "2a", 0.9678, 0, 0.4671], ["Te", "2a", 0.3682, 0, 0.7469], ["S", "2a", 0.8589, 0, 0.7168], ["S", "4b", 0.3564, 0.2598, 0.2177]], "relaxed_in": "r²SCAN", "starting_structure": "a calculated one from the Open Quantum Materials Database"}, "ground_state": {"method": "r²SCAN", "program": "dft", "energy_above_hull_meV_per_atom": 52, "magnetic_order": "none"}, "notes_on_the_results": {"notes": ["The longitudinal e is largest in size along (x, y, z) = (−0.10, 0.00, 0.99), at +0.08 C/m². Of that, +0.06 comes from the electrons with the atoms held, and +0.02 from the atoms' shifts.", "A plate's most nearly longitudinal thickness vibration has a coupling k² of up to 0.1%, with the plate's normal along (x, y, z) = (−0.02, 0.00, 1.00). Along it, the static permittivity with the cell held is 12.0, and the stiffness against stretching is 102 GPa. A shear thickness vibration's k² is up to 0.1%, with the normal along (x, y, z) = (−0.72, 0.00, 0.70). Its motion is along (x, y, z) = (0.65, 0.00, 0.76), with an e of 0.07 C/m² in size and a stiffness at zero field of 28.4 GPa. The static permittivity along that normal is 12.1.", "In a film that its substrate holds in the plane, the transverse coefficient e₃₁,f, which is the charge on its faces for a stretch in the plane, is up to 0.07 C/m² in size, with the film's normal along (x, y, z) = (−0.20, 0.00, 0.98). With that normal, e₃₁,f is −0.07 C/m² for a stretch along (x, y, z) = (0.98, 0.00, 0.20), against −0.02 for one across that. Of the −0.07, −0.48 comes from the electrons with the atoms held, and +0.41 from the atoms' shifts. The harvesting figure e₃₁,f²/ε is up to 0.1 GPa, with the normal along (x, y, z) = (−0.19, 0.00, 0.98), where the film's relative permittivity is 12.1.", "In size, the largest longitudinal d is 1.4 pC/N, along (x, y, z) = (−0.15, 0.00, 0.99). The largest voltage coefficient g of a plate with electrodes on its faces, which is d over the free crystal's permittivity, both along its normal, is 12.8 mV m/N, along (x, y, z) = (−0.14, 0.00, 0.99). The largest shear coefficient of any cut is 2.5 pC/N in size, with the field along (x, y, z) = (−0.74, 0.00, 0.67), and the shear in a plane that contains the field. The hydrostatic coefficient, which is the polarisation that an equal pressure on all sides gives, is 0.4 pC/N in size.", "No total e here reaches 0.1 C/m², and two programs' values can differ by 0.02 C/m², so e and the figures that follow from it are rough."]}, "run_times": {"this_property": ["r²SCAN DFPT Γ-point phonons, permittivity and Born charges with their ground state (8 atoms, 245 k-points, further k-points of its own for the field's response): 3.0 min on 16 vCPUs (AMD EPYC).", "r²SCAN single point with Berry-phase polarisation, 9 runs (8 atoms, 9×9×9 k-mesh): 50 s to 1.8 min each on 16 vCPUs (AMD EPYC), summing to 10 min.", "Together these used 3.6 vCPU-hours."]}}